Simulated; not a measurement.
{"material": "amorphous SiO₂/largely crystalline HfO₂ with an oxide layer of 50% Pr and 50% Zr", "family": "dipole layers between amorphous silica and largely crystalline hafnia", "design": {"dopant": "Zr", "codopant": "Pr", "share": 50}, "added_cations_1e14_per_cm2": {"Pr": 3.63, "Zr": 3.63}, "method": "Learned potentials made this structure. NEP89 quenched the two films, and PET-MAD relaxed them, and then, with every mass set to 25 u, melted the middle of the stack at 5000 K, held it at 3200 K for 4.5 ps, cooled it to 1400 K in 9 ps and then to 100 K, and relaxed it. r²SCAN in our DFT code at 500 eV (PAW, Γ point, dipole correction) then relaxed it for up to 12 steps, towards 0.12 eV/Å. Atoms tagged 0 stayed where the potentials put them, and those tagged 2 moved as one body. The undoped stacks' and crystalline oxides' values were calculated beforehand in our DFT code, with the same PAW files. A threshold shift is the vacuum step of a blank, which is the same stack with a layer of HfO₂, less this stack's. The learned potential is poor for open 4f shells, so it melted La in place of Pr, and only the DFT relaxation tells the two apart. There Pr is trivalent, with its 4f electrons held in the core, so their levels are left out of the gap.", "check_against_measurements": "This method missed its check: for six elements, differences between mean shifts were 0.32 V off, where 0.25 was allowed and predicting no change gives 0.44. That supports a large change's direction, and not its size. The other quantities are unchecked. No measured shift was compared for Pr. No measured shift was compared for Zr.", "limits": "There is no silicon channel, gate metal or fixed charge, and the layer was put at the interface by hand. The potentials have no explicit long-range electrostatics. PET-MAD's energies favour large dipoles more than r²SCAN's do, so it probably exaggerates differences between layers. The slab's free faces can set its gap. The melt's height is fixed by an assumed volume for each oxide, which the added thickness mostly repeats.", "note": "This is one small glass. Its step scatters from glass to glass by 0.6 to 1.2 V, depending on the layer, so only the mean of many is a prediction. A state's shares are as our DFT code divides it among the atoms, and another division would give other shares.", "caution": "Some of these results are doubtful; see the notes after them.", "zero_of_the_shifts": "The blank only adds HfO₂ to HfO₂, which should shift nothing, yet its vacuum step lies 0.26 ± 0.05 V from that of the stack with no layer, for an unknown cause. So the zero of these shifts is unsure by about that much, and those from the blank were mostly more negative than the measured ones.", "threshold_shift_of_all_cells_V": {"mean": -0.477, "standard_error": 0.066, "cells": 127, "mean_from_the_stack_with_no_layer": -0.214}, "r2SCAN": {"vacuum_step_hafnia_less_silica_eV": -0.434, "slab_gap_eV": 3.946, "highest_filled_state_shares": {"Si": 0.0, "O": 0.95, "Hf": 0.04, "Pr": 0.0, "Zr": 0.0}, "lowest_empty_state_shares": {"Si": 0.0, "O": 0.39, "Hf": 0.24, "Pr": 0.1, "Zr": 0.27}, "threshold_shift_V": -1.541, "largest_force_left_eV_per_angstrom": 0.093, "dopants": {"Pr": {"effective_coordination_number": 5.81, "oxygen_bond_angstrom": 2.469, "share_of_its_oxygens_on_Si": 0.22, "share_of_its_oxygens_on_Hf": 0.7}, "Zr": {"effective_coordination_number": 5.22, "oxygen_bond_angstrom": 2.067, "share_of_its_oxygens_on_Si": 0.35, "share_of_its_oxygens_on_Hf": 0.7}}, "Si_O_Si_bridges": 42, "oxygens_on_one_Si": 13, "O_O_bonds": 0}, "structure_from_the_learned_potentials": {"cell_angstrom": [10.5, 10.5, 29.0], "elements": "Si Si O O O Si O Si Si O O Si O O Si O O O O O O Si O O Si Si Si Si O O O Si O O O O Si O Si O O O O O Si O O O Si O O Si O Si O O Si O O O Si O Si O O O O O Si O Si O O O O Hf O Hf O Hf O O Hf O Hf Hf O O Hf O O O Hf O Hf O Hf O O O Hf O Hf O Hf Hf O Hf O O O O O O O O O O O O Hf O O O O Hf Hf O O Hf O O O Hf Hf Hf O Hf O O Hf O O O Pr Zr O O Zr O O O O Zr O O O Pr Zr Pr O O O O O Pr", "tags": "0110110001000111101101101011110110011101111111001001001110100000110001002121111122221222211212122111112211122121112121212212121212222122211122111111111111111111111111", "positions_angstrom": [[5.265, 9.789, 6.094], [7.565, 5.747, 9.137], [10.224, 5.187, 13.548], [4.364, 3.748, 6.498], [8.612, 5.219, 10.239], [0.794, 6.017, 12.604], [2.082, 4.79, 7.149], [4.171, 7.804, 8.107], [0.012, 1.104, 6.82], [2.751, 7.476, 16.466], [4.382, 6.175, 7.826], [0.307, 8.926, 5.829], [2.952, 1.602, 7.304], [4.023, 3.655, 13.383], [8.38, 9.552, 10.571], [6.553, 1.698, 14.776], [5.37, 2.811, 18.437], [5.263, 8.869, 7.471], [9.796, 2.99, 10.929], [6.718, 9.513, 10.512], [6.665, 4.502, 8.619], [5.185, 8.989, 10.84], [1.799, 2.935, 9.039], [0.81, 10.486, 5.932], [8.072, 1.365, 14.251], [8.231, 9.89, 6.066], [0.142, 9.1, 12.505], [6.358, 6.65, 11.663], [2.306, 6.234, 13.034], [1.386, 9.384, 11.465], [0.596, 0.721, 8.319], [8.577, 1.909, 11.075], [8.307, 1.413, 12.631], [3.448, 6.298, 5.458], [4.139, 8.991, 5.168], [7.768, 6.709, 12.371], [2.603, 0.0, 11.334], [7.319, 2.532, 10.295], [2.056, 1.378, 8.637], [0.051, 7.5, 12.892], [9.093, 8.404, 9.653], [9.103, 9.327, 12.016], [6.545, 6.647, 10.048], [5.235, 5.589, 12.189], [10.038, 4.47, 10.244], [6.69, 3.663, 13.048], [1.498, 8.148, 5.038], [10.365, 4.466, 8.625], [3.457, 3.54, 14.96], [6.758, 9.815, 5.407], [2.825, 8.132, 7.249], [6.092, 3.247, 9.549], [8.307, 6.558, 7.918], [2.994, 7.885, 5.641], [4.312, 8.222, 9.674], [2.701, 0.535, 9.813], [5.266, 3.952, 12.365], [8.932, 0.849, 6.457], [8.862, 0.557, 10.215], [9.318, 9.075, 5.14], [3.603, 5.219, 6.718], [0.397, 2.699, 6.71], [4.455, 2.186, 7.105], [5.073, 0.924, 6.268], [5.076, 3.495, 10.814], [0.589, 5.368, 11.109], [5.297, 2.321, 8.504], [10.45, 8.149, 7.247], [1.056, 3.74, 7.819], [5.462, 7.958, 12.078], [9.045, 8.014, 8.077], [8.076, 9.159, 7.499], [2.119, 5.675, 23.902], [2.744, 9.914, 15.24], [9.115, 5.675, 23.899], [6.981, 3.993, 15.034], [9.121, 4.208, 20.139], [3.817, 3.684, 19.54], [10.092, 3.409, 17.31], [7.543, 10.411, 19.463], [9.108, 2.866, 23.958], [2.114, 0.425, 23.908], [0.366, 1.717, 23.536], [0.37, 0.463, 21.953], [9.122, 1.607, 17.063], [9.122, 9.554, 22.439], [9.12, 0.426, 23.91], [0.365, 3.189, 22.15], [3.867, 6.965, 23.535], [3.125, 1.709, 19.462], [0.236, 8.163, 18.502], [5.616, 8.115, 23.962], [7.225, 3.703, 19.037], [5.612, 0.424, 23.895], [2.213, 5.686, 17.359], [7.375, 0.458, 21.952], [2.118, 4.302, 22.431], [8.228, 1.809, 19.113], [7.383, 3.034, 16.978], [6.866, 0.421, 17.426], [5.544, 1.863, 16.674], [5.728, 9.949, 20.288], [9.112, 4.3, 22.433], [7.353, 5.711, 21.952], [0.373, 3.608, 19.299], [3.816, 10.351, 19.723], [9.34, 10.194, 17.747], [5.61, 4.305, 22.435], [2.119, 2.867, 23.959], [8.647, 5.038, 15.511], [2.117, 8.117, 23.96], [0.643, 1.158, 16.141], [2.108, 9.566, 20.379], [2.33, 1.094, 12.468], [7.371, 8.435, 22.15], [8.5, 0.159, 15.263], [5.612, 5.673, 23.913], [9.129, 9.507, 20.322], [3.855, 0.456, 21.947], [2.028, 4.022, 20.389], [5.618, 9.546, 22.431], [5.61, 2.865, 23.959], [0.652, 5.515, 18.714], [3.868, 8.432, 22.142], [3.846, 5.564, 18.662], [3.862, 1.716, 23.528], [0.014, 4.168, 15.386], [3.864, 3.179, 22.134], [5.646, 4.332, 20.322], [7.366, 6.964, 23.536], [0.37, 8.435, 22.14], [0.371, 5.712, 21.947], [7.36, 3.185, 22.14], [0.402, 9.983, 19.36], [0.37, 6.969, 23.53], [2.119, 9.553, 22.433], [3.871, 5.708, 21.951], [2.231, 1.515, 17.512], [3.159, 5.034, 15.592], [0.508, 1.535, 18.825], [7.362, 1.719, 23.531], [9.122, 8.115, 23.962], [2.32, 3.568, 17.828], [1.734, 3.192, 14.593], [5.53, 6.838, 19.633], [1.809, 0.977, 14.388], [3.454, 1.979, 15.688], [4.217, 0.524, 17.591], [8.543, 6.53, 14.193], [4.191, 8.548, 18.718], [6.53, 5.976, 14.64], [8.978, 2.594, 14.894], [5.614, 8.638, 15.893], [3.876, 9.105, 16.809], [0.427, 9.963, 13.847], [0.632, 5.884, 16.073], [7.336, 8.5, 18.485], [0.542, 8.761, 16.195], [7.461, 9.136, 16.576], [4.166, 6.702, 14.233], [1.95, 10.018, 17.876], [5.108, 3.672, 15.706], [8.812, 7.988, 15.543], [7.346, 5.647, 18.664], [4.144, 9.997, 11.545], [9.372, 6.729, 19.58]]}, "structure_after_r2SCAN": {"cell_angstrom": [10.5, 10.5, 29.0], "elements": "Si Si O O O Si O Si Si O O Si O O Si O O O O O O Si O O Si Si Si Si O O O Si O O O O Si O Si O O O O O Si O O O Si O O Si O Si O O Si O O O Si O Si O O O O O Si O Si O O O O Hf O Hf O Hf O O Hf O Hf Hf O O Hf O O O Hf O Hf O Hf O O O Hf O Hf O Hf Hf O Hf O O O O O O O O O O O O Hf O O O O Hf Hf O O Hf O O O Hf Hf Hf O Hf O O Hf O O O Pr Zr O O Zr O O O O Zr O O O Pr Zr Pr O O O O O Pr", "tags": "0110110001000111101101101011110110011101111111001001001110100000110001002121111122221222211212122111112211122121112121212212121212222122211122111111111111111111111111", "positions_angstrom": [[5.265, 9.789, 6.094], [7.582, 5.736, 9.129], [10.357, 5.138, 13.425], [4.364, 3.748, 6.498], [8.617, 5.194, 10.242], [0.927, 5.992, 12.505], [2.082, 4.79, 7.149], [4.171, 7.804, 8.107], [0.012, 1.104, 6.82], [2.973, 7.391, 16.247], [4.382, 6.175, 7.826], [0.307, 8.926, 5.829], [2.952, 1.602, 7.304], [4.186, 3.572, 13.3], [8.426, 9.533, 10.558], [6.718, 1.648, 14.636], [5.626, 2.657, 18.311], [5.263, 8.869, 7.471], [9.852, 2.969, 10.875], [6.761, 9.499, 10.524], [6.665, 4.502, 8.619], [5.216, 8.988, 10.83], [1.799, 2.931, 9.038], [0.81, 10.486, 5.932], [8.231, 1.314, 14.119], [8.231, 9.89, 6.066], [0.23, 9.065, 12.424], [6.42, 6.666, 11.619], [2.434, 6.199, 12.925], [1.448, 9.344, 11.354], [0.596, 0.721, 8.319], [8.648, 1.87, 10.968], [8.393, 1.355, 12.502], [3.448, 6.298, 5.458], [4.139, 8.991, 5.168], [7.838, 6.808, 12.293], [2.645, -0.02, 11.254], [7.397, 2.483, 10.173], [2.056, 1.378, 8.637], [0.16, 7.462, 12.795], [9.116, 8.371, 9.648], [9.186, 9.321, 11.981], [6.57, 6.668, 10.004], [5.358, 5.556, 12.144], [10.058, 4.465, 10.231], [6.86, 3.643, 12.936], [1.498, 8.148, 5.038], [10.365, 4.466, 8.625], [3.63, 3.469, 14.865], [6.758, 9.815, 5.407], [2.825, 8.132, 7.249], [6.146, 3.222, 9.513], [8.307, 6.558, 7.918], [2.994, 7.885, 5.641], [4.324, 8.224, 9.669], [2.768, 0.492, 9.731], [5.414, 3.921, 12.307], [8.932, 0.849, 6.457], [8.921, 0.51, 10.118], [9.318, 9.075, 5.14], [3.603, 5.219, 6.718], [0.397, 2.699, 6.71], [4.455, 2.186, 7.105], [5.073, 0.924, 6.268], [5.159, 3.459, 10.78], [0.659, 5.368, 11.01], [5.297, 2.321, 8.504], [10.45, 8.149, 7.247], [1.056, 3.74, 7.819], [5.47, 7.934, 12.053], [9.045, 8.014, 8.077], [8.076, 9.159, 7.499], [2.387, 5.581, 23.664], [2.938, 9.819, 14.999], [9.382, 5.581, 23.661], [7.15, 3.935, 14.941], [9.356, 4.117, 19.948], [4.074, 3.595, 19.335], [10.292, 3.329, 17.156], [7.803, 10.299, 19.264], [9.376, 2.772, 23.72], [2.381, 0.331, 23.67], [0.633, 1.623, 23.298], [0.637, 0.369, 21.715], [9.346, 1.502, 16.884], [9.389, 9.46, 22.201], [9.387, 0.332, 23.672], [0.633, 3.095, 21.912], [4.134, 6.871, 23.297], [3.351, 1.617, 19.266], [0.499, 8.024, 18.262], [5.884, 8.021, 23.724], [7.478, 3.602, 18.859], [5.88, 0.33, 23.657], [2.433, 5.632, 17.225], [7.642, 0.364, 21.714], [2.385, 4.208, 22.193], [8.478, 1.704, 18.935], [7.594, 2.94, 16.821], [7.072, 0.318, 17.276], [5.744, 1.754, 16.526], [5.988, 9.814, 20.068], [9.38, 4.206, 22.195], [7.62, 5.617, 21.714], [0.612, 3.5, 19.134], [4.082, 10.26, 19.52], [9.545, 10.081, 17.558], [5.877, 4.211, 22.197], [2.387, 2.773, 23.721], [8.816, 4.987, 15.396], [2.384, 8.023, 23.723], [0.816, 1.095, 15.976], [2.364, 9.485, 20.138], [2.306, 1.124, 12.311], [7.639, 8.341, 21.912], [8.654, 0.108, 15.123], [5.88, 5.579, 23.675], [9.387, 9.36, 20.095], [4.122, 0.362, 21.709], [2.291, 3.934, 20.167], [5.885, 9.452, 22.194], [5.877, 2.771, 23.721], [0.874, 5.4, 18.55], [4.135, 8.338, 21.904], [4.098, 5.481, 18.454], [4.129, 1.622, 23.29], [0.18, 4.126, 15.264], [4.131, 3.085, 21.896], [5.902, 4.276, 20.1], [7.634, 6.87, 23.299], [0.637, 8.341, 21.902], [0.639, 5.618, 21.71], [7.627, 3.091, 21.902], [0.65, 9.834, 19.109], [0.637, 6.875, 23.292], [2.386, 9.459, 22.195], [4.139, 5.614, 21.713], [2.435, 1.442, 17.359], [3.36, 4.972, 15.475], [0.736, 1.424, 18.637], [7.63, 1.625, 23.293], [9.389, 8.021, 23.724], [2.538, 3.492, 17.633], [1.911, 3.148, 14.509], [5.788, 6.74, 19.411], [1.961, 0.915, 14.267], [3.638, 1.885, 15.531], [4.419, 0.431, 17.41], [8.687, 6.471, 14.061], [4.413, 8.461, 18.49], [6.675, 5.904, 14.557], [9.161, 2.538, 14.724], [5.799, 8.584, 15.678], [4.062, 9.047, 16.604], [0.554, 9.902, 13.761], [0.834, 5.842, 15.921], [7.569, 8.363, 18.289], [0.778, 8.588, 15.978], [7.654, 9.046, 16.39], [4.334, 6.657, 14.156], [2.151, 9.913, 17.605], [5.282, 3.589, 15.626], [9.016, 7.919, 15.372], [7.608, 5.544, 18.458], [4.189, 10.015, 11.522], [9.589, 6.61, 19.389]]}, "notes_on_the_results": {"known_limit": "Where our DFT code holds a lanthanide's 4f shell in the core, it uses pslibrary's PAW files with an added f projector. That projector was set by agreement with VASP, so a repeat in VASP isn't wholly independent. "}, "run_times": ["melt and quench of 2 cells with the learned potential PET-MAD, 64 runs (166 atoms): 2,256 to 5,454 s each on 4 vCPUs (AMD EPYC, Intel Xeon).", "r²SCAN relaxation in our DFT code, 128 runs (166 atoms): 138 to 1,035 s each on 16 vCPUs (AMD EPYC, Intel Xeon).", "HSE06 single point in our DFT code, 4 runs (166 atoms): 427 to 1,024 s each on 16 vCPUs (AMD EPYC, Intel Xeon)."]}